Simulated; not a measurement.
{"formula": "KSr2Nb3O9", "space_group": "P-3m1", "property": "optical response and colour of a metal", "method": {"name": "r²SCAN", "program": "dft", "known_error": "In our tests on 21 metals, its reflectance near 633 nm missed the measured one by 4 percentage points in the median, but by 19 to 28 in copper, TiN and AuAl₂, and in an earlier test by 38 in VN."}, "notes": ["The spectrum is that of independent particles, without local fields or spin–orbit coupling. The free electrons' damping isn't calculated, but taken as 0.1 eV. The transitions between bands are smeared by 0.1 eV, and their lifetimes, which would smooth peaks and dips, are left out.", "A reflectance is a flat surface's at normal incidence, and the colour is that of its mirror reflection in daylight. They and ε are means over polarisations. The film is free-standing and has that mean ε, and the sunlight is AM1.5G. The sphere is far smaller than the wavelength, and a value for a range is a mean over photon energy. The dip is the lowest clear local minimum from 390 to 750 nm, and its place is only rough.", "Correlation, which makes the electrons of a narrow d band heavier, is left out, so the real plasma energies are probably lower.", "The lowest plasmon is taken as the first energy at which ε₁ rises through zero with an ε₂ under 2, or under 5 if that zero is sharp. The strongest peak of energy loss can lie far higher."], "values": {"unscreened_plasma_energy_of_free_electrons_eV": 3.98, "least_unscreened_plasma_energy_over_polarisations_eV": 3.9, "polarisation_of_plasmon_and_onset": "none, as they are those of the mean ε", "lowest_plasmon_eV": 2.02, "interband_onset_eV": null, "width_of_clear_window_above_plasmon_eV": 2.47, "reflectance_percent": {"450 nm": 5, "550 nm": 0, "633 nm": 56, "650 nm": 68}, "permittivity_at_633_nm": {"ε1": -0.31, "ε2": 0.23}, "dip_in_reflectance": {"wavelength_nm": 550, "reflectance_percent": 0}, "interband_ε2": {"0.5 eV": 2.0, "0.75 eV": 0.49, "1 eV": 0.18, "1.25 eV": 0.08, "1.5 eV": 0.04, "2 eV": 0.02, "3 eV": 0.02, "5 eV": 3.9}, "plasmonic_quality_−ε1/ε2_at_633_nm": 1.3, "colour_CIELAB": {"L*": 33, "a*": 66, "b*": 12, "C*": 68}, "sunlight_absorbed_by_an_opaque_piece_percent": 42, "daylight_through_a_10_nm_film_percent": 98, "width_of_hyperbolic_range_eV": 0.0, "absorption_of_a_small_sphere_in_water_um2_per_um3": {"400 to 700 nm": 2.4, "700 to 1350 nm": 51}, "mean_interband_ε2_from_800_to_2500_nm": 0.37}, "structure": {"cell": {"a": 5.69, "c": 6.962}, "sites": [["K", "1a", 0, 0, 0], ["Sr", "2d", "1/3", "2/3", 0.3305], ["Nb", "1b", 0, 0, 0.5], ["Nb", "2d", "1/3", "2/3", 0.8355], ["O", "3e", 0.5, 0, 0], ["O", "6i", 0.1691, 0.8309, 0.6615]], "relaxed_in": "r²SCAN", "starting_structure": "a calculated one, made by putting other elements into a structure from the Materials Project or the Crystallography Open Database and relaxing it with the learned potential PET-OMat"}, "ground_state": {"method": "r²SCAN", "program": "dft", "energy_above_hull_meV_per_atom": 0, "magnetic_order": "none"}, "notes_on_the_results": {"notes": ["The free electrons' plasma energy is 3.98 eV (4.0 across c and 3.9 along c). With the transitions between bands, the lowest plasmon lies at 2.02 eV, where the mean ε₁ rises through zero and ε₂, with the free electrons' part, is 0.21.", "Up to 8 eV, the mean ε₂ of the transitions between bands has local peaks of 0.42 at 3.8 eV and 7.1 at 6.0 eV. It is already over 1 at 0.3 eV, the lowest energy that is looked at, so no onset is given. But it falls under 1 higher up. Counting only energies below 5 eV, it stays there longest from 0.61 eV, and that stretch ends at 4.49 eV. It stays under 1 from the plasmon up to 4.49 eV, which is a clear window of 2.47 eV.", "Between 0.5 and 5 eV, a small sphere of it in water absorbs with its most prominent peak at 1.54 eV, where its cross-section for each volume is 340 μm² per μm³ and ε is −3.4 + 0.46i. The sphere's plasmon needs ε₁ near −3.5 and a small ε₂.", "The remaining notes are on the crystal's structure and ground state.", "The ground state's Fermi level lies about 0.9 eV above a gap of about 2.6 eV, with 2 electrons between them for every 15 atoms."]}, "run_times": {"this_property": ["r²SCAN single point with independent-particle optics (15 atoms, 448 k-points, 150 bands, k·p interpolation between the k-points): 60 s on 4 vCPUs (AMD EPYC)."]}}